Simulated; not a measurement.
{"formula": "BiO(IO3)", "space_group": "Pca2_1", "property": "the gap in a hybrid made for molecules, with unscreened exchange at long range", "method": {"name": "a long-range corrected hybrid, starting from the crystal as relaxed in r²SCAN+rVV10", "program": "dft", "settings": {"hybrid": "LC-wPBE"}, "run_in": "LC-ωPBE", "as_run": ["The DFT code calculated the crystal as relaxed in r²SCAN+rVV10, with no atom moved, in LC-ωPBE, which has no exact exchange at short range and 100% at long range, on PBE."], "in_general": "CAM-B3LYP (Yanai et al., 2004) and LC-ωPBE (Vydrov and Scuseria, 2006) lack a crystal's screening. Spin–orbit coupling and zero-point motion are left out. Allowing for those, in our tests CAM-B3LYP's gaps were 1 to 3 eV too wide in semiconductors and main-group oxides, and LC-ωPBE's 4 to 5, reaching 5 and 7 with partly filled d shells. CAM-B3LYP was within about 1 eV in alkali halides and alkaline-earth fluorides. The DFT code gives the levels and the moments. Our own scripts find the band edges, taking levels between the k-mesh's points from a like hybrid of shorter range.", "caveats": ["Spin–orbit coupling, which is left out, may narrow this gap. In our tests on 266 insulators with bismuth, pooled over methods from PBE and r²SCAN to hybrids and G₀W₀, it took 0.45 eV off the gap in the median, and up to 1.7."]}, "notes": ["The DFT code calculated the crystal as relaxed in r²SCAN+rVV10, with no atom moved, in LC-ωPBE, which has no exact exchange at short range and 100% at long range, on PBE."], "values": {"band_gap_by_LC-ωPBE_in_eV": 8.5}, "structure": {"cell": {"a": 5.621, "b": 11.016, "c": 5.702}, "sites": [["Bi", "4a", 0.016, 0.1102, 0], ["I", "4a", 0.0021, 0.368, 0.4776], ["O", "4a", 0.1177, 0.2189, 0.3859], ["O", "4a", 0.1531, 0.7017, 0.227], ["O", "4a", 0.2398, 0.001, 0.7359], ["O", "4a", 0.2418, 0.4315, 0.1342]], "relaxed_in": "r²SCAN+rVV10", "starting_structure": "a measured one from the Crystallography Open Database"}, "notes_on_the_results": {"notes": ["Band gap (LC-ωPBE): 8.50 eV, indirect, from a point near k = (0.41, 0.49, 0) to the zone-boundary point k = (0, 0.5, 0). The least direct gap is 8.79 eV, at the zone-boundary point k = (0, 0.5, 0). Spin–orbit coupling, which is left out, may narrow this gap. In our tests on 266 insulators with bismuth, pooled over methods from PBE and r²SCAN to hybrids and G₀W₀, it took 0.45 eV off the gap in the median, and up to 1.7. r²SCAN+rVV10's own gap is 2.77 eV, and its least direct gap is 3.02 eV. Here k is in the reciprocal axes of the conventional cell."]}, "run_times": {"this_calculation": ["LC-ωPBE single point (24 atoms, 24 k-points): 85 s on 16 vCPUs (AMD EPYC).", "The DFT code, double-range-separated hybrid single point with band energies (24 atoms, 24 k-points, bands at 7 k-points): 2.4 min on 16 vCPUs (AMD EPYC).", "Together these used 61 vCPU-minutes."]}}